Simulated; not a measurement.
{"formula": "Ag3Fe(CN)6", "space_group": "P-31m", "property": "orbital make-up of the electronic states", "method": {"name": "r²SCAN, with Löwdin's projections of the states", "program": "our DFT code", "known_error": "In our tests on 61 crystals, our DFT code and VASP agreed within 0.05 eV on a centre and 1 point on a share nine times in ten, but another choice of orbitals often changes a share by 10 to 60% of itself, and typically moves a centre by 0.1 eV, or by 0.3 for an early metal's d and 0.7 for a metal's p."}, "notes": ["Our DFT code projects the states on free atoms' orbitals, made orthogonal by Löwdin's method, and our own script averages over energy, so counts and shares are approximate.", "A shell's centre is the mean energy of the middle 80% of its filled states, over all its element's atoms, and its marks are the means around their 10% and 90% points. Its count includes its share of the bonds, so a formally empty shell has one too.", "What a shell has below the lowest energy that is counted, as in the 2s bands of N, O and F, is left out, so its count can be short.", "Energies are from the valence-band top, and states are counted down to −12 eV. A shell may have gaps between its marks, so its centre is a mean and needn't be a level. Weight in a distant band can pull a mark far out, and the centre too.", "The shares of the highest filled and the lowest empty state are means over any states that are degenerate with them. Those within 0.3 eV can differ, since a flatter band nearby can outweigh that state.", "The rest of the states lies in shells that aren't named, such as most elements' outer s, or in no orbital, as between the atoms. Most metals' empty p shells aren't projected on, so their neighbours' counts and shares take in part of that weight.", "The remaining notes are on the crystal's structure and ground state.", "r²SCAN can choose the wrong magnetic order, or give one to a crystal that really has none."], "caution": "The crystal's structure or ground state is in some doubt; see the notes after the results.", "structure": {"cell": {"a": 6.642, "c": 7.526}, "sites": [["Ag", "3f", 0.5, 0, 0], ["Fe", "1b", 0, 0, 0.5], ["C", "6k", 0.2245, 0, 0.3431], ["N", "6k", 0.3471, 0, 0.2334]], "relaxed_in": "r²SCAN", "starting_structure": "a calculated one from the Materials Project"}, "values": {"filled_shells": {"Ag 4d": {"electrons_per_atom": 9.7, "centre_eV": -2.36, "lower_mark_eV": -4.4, "upper_mark_eV": -1.0}, "Fe 3d": {"electrons_per_atom": 6.6, "centre_eV": -2.41, "lower_mark_eV": -5.3, "upper_mark_eV": -0.2}, "C 2p": {"electrons_per_atom": 2.4, "centre_eV": -3.64, "lower_mark_eV": -6.3, "upper_mark_eV": -1.6}, "N 2p": {"electrons_per_atom": 3.7, "centre_eV": -3.72, "lower_mark_eV": -7.1, "upper_mark_eV": -1.3}}, "shares_within_0.3_eV_of_the_valence_band_top_percent": {"Ag 4d": 35, "Fe 3d": 33, "N 2p": 18, "C 2p": 2, "the rest": 12}, "shares_within_0.3_eV_of_the_conduction_band_bottom_percent": {"Fe 3d": 72, "N 2p": 23, "Ag 4d": 3, "C 2p": 1, "the rest": 1}, "shares_of_the_highest_filled_state_percent": {"Fe 3d": 46, "Ag 4d": 26, "N 2p": 19, "C 2p": 2, "the rest": 8}, "shares_of_the_lowest_empty_state_percent": {"Fe 3d": 74, "N 2p": 23, "C 2p": 2, "the rest": 2}, "other_spins_edge_below_the_valence_band_top_eV": 0.07, "other_spins_edge_above_the_conduction_band_bottom_eV": 2.93, "top_and_bottom_have_opposite_spins": false}, "ground_state": {"method": "r²SCAN", "program": "our DFT code", "energy_above_hull_meV_per_atom": 436, "magnetic_order": "ferromagnetic", "kind_of_order_is_decided_in_this_method": false}, "notes_on_the_results": {"notes": ["The remaining notes are on the crystal's structure and ground state.", "The magnetic order is undecided, since the lowest states are too close to rank with confidence.", "The gap depends on the order: in r²SCAN and on the same k-points, another state, with opposed spins and no net moment, has a gap that is 0.08 eV wider.", "A distortion to a lower symmetry strains the crystal by up to 1.4% and shifts atoms by up to 0.03 Å, which is averaged out in the structure that is given.", "Without a U, the gap in r²SCAN of a compound with moments on an open d shell can be several times too narrow."]}, "run_times": {"this_property": ["Our DFT code, r²SCAN single point with density of states (32 atoms, 80 k-points, 324-point k-mesh for the density of states, spin-polarised): 3.5 min on 16 vCPUs (AMD EPYC)."]}}